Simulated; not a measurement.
{"formula": "Dy3Fe2Si3", "space_group": "Cmcm", "property": "surface energy and work function", "of": {"face": "(0 2 1)", "terminations": ["Si, with Dy at 0.38 Å, Fe at 0.72 Å and Dy at 1.72 Å beneath it as cut", "Dy, with Si at 0.23 Å, Si at 1.12 Å and DyFe at 2.14 Å beneath it as cut"]}, "method": {"name": "r²SCAN on a slab", "program": "our DFT code", "known_error": "In our r²SCAN tests on four faces of Fe and Ni, work functions were 0.25 to 1.0 eV too low, and Fe's mean surface energy matched measurement; other magnets' are untested."}, "notes": ["The slab was started in the crystal's magnetic order, and no other was tried at the face.", "The surface stress is rough: in our test on one face of a metal, it went from 0.8 to 1.9 N/m with the mesh and the thickness.", "The moments are sizes, for each element's outermost atoms, however deep those lie. Each is within a sphere whose radius is about 0.4 of its atom's shortest bond, so a change in that bond at the face changes the value by that alone.", "The cut isn't flat, but goes round some atoms.", "The cut breaks 21.3 Dy–Si (2.90 to 3.22 Å), 14.8 Dy–Dy (3.54 to 3.61 Å), 9.8 Dy–Fe (3.13 to 3.22 Å) and 1.6 Fe–Si (2.58 Å) bonds per nm², for the two new faces together.", "The slab's two sides differ, so its energy and stress are their means, and any pair of numbers is in the order of the terminations.", "The slab is bare and stoichiometric. A learned potential (PET-OMat) chose its cut and starting positions, from which r²SCAN relaxed it, with its middle held. A reconstruction may have been missed, and no other thickness was tried.", "The remaining notes are on the crystal's structure and ground state.", "Dy is calculated as trivalent, with its 4f electrons held in the core, so their moment and levels are left out. Its PAW file is pslibrary's, regenerated with an added f projector that was set by agreement with VASP.", "r²SCAN puts the magnetic metals Cr, Fe and Co too low in energy beside many of their compounds, so one that has been made can seem unstable, most of all where that element is among its competing phases.", "r²SCAN can give a metal moments that are too large, or that the real one lacks, and can choose the wrong order."], "caution": "The crystal's structure or ground state is in some doubt; see the notes after the results.", "values": {"mean_surface_energy_J_per_m2": 1.45, "work_function_eV": [3.39, 3.23], "mean_tensile_surface_stress_averaged_over_directions_N_per_m": 0.3, "outer_atoms_move_out_from_slab_middle_A": [{"Si": -0.08}, {"Dy": -0.08}], "moment_within_spheres_of_topmost_atoms_μB": [{"Fe": 2.41}, {"Fe": 2.37}], "their_moment_within_spheres_in_the_crystal_μB": [{"Fe": 2.4}, {"Fe": 2.4}]}, "structure": {"cell": {"a": 4.134, "b": 10.493, "c": 13.792}, "sites": [["Dy", "4c", 0, 0.1332, 0.25], ["Dy", "8f", 0, 0.4185, 0.1125], ["Fe", "8f", 0, 0.2858, 0.5833], ["Si", "4c", 0, 0.8263, 0.25], ["Si", "8f", 0, 0.1194, 0.0399]], "relaxed_in": "r²SCAN", "starting_structure": "a calculated one from the Materials Project", "slab": {"atoms": 96, "thickness_A": 14.7, "surface_cell": {"a": 8.27, "b": 14.9, "gamma": 97.9}}}, "ground_state": {"method": "r²SCAN", "program": "our DFT code", "energy_above_hull_meV_per_atom": 34, "magnetic_order_without_4f_moments": "antiferromagnetic"}, "notes_on_the_results": {"notes": ["Another cut of this face gives 1.43 J/m², as the mean of its two sides.", "The remaining notes are on the crystal's structure and ground state.", "In its magnetic order, a distortion shifts atoms by up to 0.02 Å, which is averaged out in the structure that is given."]}, "run_times": {"this_property": ["The learned potential PET-OMat, first guess at the structure, which DFT may not use (32 atoms): 16 s on 4 vCPUs (AMD EPYC).", "The learned potential PET-OMat, screening and relaxations of candidate slabs, 4 runs: from 70 s (at most 96 atoms, 1 face) to 2.1 min (at most 145 atoms, 3 faces) on 16 vCPUs (AMD EPYC), summing to 6.6 min.", "Our DFT code, r²SCAN relaxation in a fixed cell, 2 runs (spin-polarised, cell with vacuum, 6 steps): 1.9 min (64 atoms, 15 k-points) and 2.4 min (32 atoms, 35 k-points) on 16 vCPUs (Intel Xeon).", "Our DFT code, r²SCAN relaxation in a fixed cell, 2 runs (96 atoms, 15 k-points, spin-polarised, cell with vacuum): 9.4 min (5 steps) and 55 min (10 steps) on 32 vCPUs (Intel Xeon).", "Our DFT code, r²SCAN single point, 5 runs (spin-polarised): from 3.7 min (32 atoms, 350 k-points) to 6.6 min (32 atoms, 392 k-points) on 16 vCPUs (Intel Xeon), summing to 23 min.", "Our DFT code, r²SCAN single point, 2 runs (96 atoms, 28 k-points, spin-polarised, cell with vacuum): 22 to 28 min each on 32 vCPUs (Intel Xeon).", "Together these used 70 vCPU-hours.", "These runs were for 4 cuts of its faces together."]}}